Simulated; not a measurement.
{"formula": "CaPd3B", "space_group": "P2_1/m", "property": "electric field gradients and quadrupole couplings", "method": {"name": "r²SCAN", "program": "our DFT code", "known_error": "In our tests on 74 crystals, 83 quadrupole couplings of various elements lay typically 10% from the measured ones, and within 25% four times in five, though small ones can be far off."}, "notes": ["The gradients are for atoms at rest. Vzz is the tensor's principal value of largest size. A coupling is the size of eQVzz/h, for the isotope's tabulated quadrupole moment Q (Stone, IAEA, INDC(NDS)-0833, 2021). A site's number counts its element's sites in the structure's order."], "caution": "Some of these results are doubtful; see the notes after them.", "values": {"sites": {"Ca": {"Vzz_1e21_V_per_m2": -1.12, "asymmetry": 0.01, "isotope": "43Ca", "quadrupole_coupling_size_MHz": 1.1, "highest_NQR_line_MHz": 0.237}, "Pd1": {"Vzz_1e21_V_per_m2": -7.51, "asymmetry": 0.8, "isotope": "105Pd", "quadrupole_coupling_size_MHz": 120, "highest_NQR_line_MHz": 32.8}, "Pd2": {"Vzz_1e21_V_per_m2": 7.5, "asymmetry": 0.35, "isotope": "105Pd", "quadrupole_coupling_size_MHz": 120, "highest_NQR_line_MHz": 35.1}, "B": {"Vzz_1e21_V_per_m2": 0.36, "asymmetry": 0.86, "Vzz_axis": "at 46° to its shortest bond (to Pd)", "isotope": "11B", "quadrupole_coupling_size_MHz": 0.358, "highest_NQR_line_MHz": 0.2}}}, "structure": {"cell": {"a": 5.286, "b": 5.981, "c": 5.521, "beta": 116.77}, "sites": [["Ca", "2e", 0.2288, 0.25, 0.2361], ["Pd", "2e", 0.7644, 0.25, 0.7025], ["Pd", "4f", 0.2596, 0.0049, 0.7475], ["B", "2e", 0.5748, 0.25, 0.9566]], "relaxed_in": "r²SCAN", "starting_structure": "a calculated one from the Open Quantum Materials Database"}, "ground_state": {"method": "r²SCAN", "program": "our DFT code", "energy_above_hull_meV_per_atom": 70, "magnetic_order": "none"}, "notes_on_the_results": {"notes": ["By Löwdin's projections, B's p orbital along the axis of Vzz holds 0.78 electrons, and the two across it 0.84 each on average. These counts move charge from anions to cations, so they compare only between sites with like neighbours, and to about 0.03 electron. In our tests an imbalance of under 0.2 electron followed the gradient poorly.", "The gradient at Pd1 and Pd2 is what is left of large parts that cancel. In our repeats of gradients over 0.3 × 10²¹ V/m² that passed our other checks, our DFT code's and VASP's sizes differed by over a quarter at 3 of 36 sites of Pd and 12 of 55 of Pt.", "At Ca, Pd1 and Pd2, a coarser mesh of k-points may change the gradient by up to a quarter, or by 0.04 × 10²¹ V/m² where it is small.", "Where the asymmetry is near 1, Vzz's sign and axis say little."]}, "run_times": {"this_property": ["Our DFT code, r²SCAN single point with electric field gradients, 2 runs (10 atoms): 16 s (1,188 k-points) and 36 s (2,808 k-points) on 16 vCPUs (AMD EPYC).", "Our DFT code, r²SCAN single point (10 atoms, 576 k-points): 16 s on 16 vCPUs (AMD EPYC).", "Together these used 18 vCPU-minutes."]}}